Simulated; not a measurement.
{"material": "amorphous Tb₁O₁.₂₉N₀.₁₄ on Si₃Ge", "family": "amorphous insulators on silicon, germanium and other cubic channels", "design": {"channel": "Si3Ge", "host": "Tb", "guest": null, "share": 0.5, "nitrogen": 0.1}, "what": "band alignment of amorphous Tb₁O₁.₂₉N₀.₁₄ and Si₃Ge(001), as the mean of 10 stacks", "method": "A stack is periodic, with two abrupt interfaces on Si₃Ge(001), and has no native oxide, interlayer, hydrogen or fixed charge. The insulator has just enough extra anions to take the electrons of the faces' cut bonds. The channel is an unstrained, ordered cell of eight atoms, and not a random alloy. The insulator was melted and quenched between the faces by the learned potential PET-MAD, with every mass set to 25 u, under restraints that keep the channel whole, its back bonds free of anions, the anions apart and the film unpolarised. Then r²SCAN relaxed it for up to about eight steps at one k-point, with the channel's inner planes held, and lined up the two sides by the potentials at their atoms. The insulator's edges are medians over 6 cells of the glass alone, which PET-MAD quenched and r²SCAN relaxed. They are from PBE0 with 1/ε∞ of exact exchange, in one snapshot of PET-MAD's zero-point and 300 K vibrations. The channel's edges are HSE06's at r²SCAN's lattice, with the valence edge raised as spin–orbit coupling raises r²SCAN's. The code is our DFT code, but for the channel's lattice and spin–orbit shift and the glass's ε∞, which are VASP's. The optical permittivity is from r²SCAN in VASP.", "check_against_measurements": {"summary": "This method failed its check, against internal photoemission from one group on 12 channels and photoemission from seven groups on silicon. Between channels, a change in the insulator's conduction edge over the channel's valence edge was 0.68 eV off (root mean square), where 0.5 was allowed and predicting no change gives 0.70. A change of insulator was 0.69 eV off for electrons, against 0.64, and 0.87 for holes, against 0.92. Without silica, both were about twice as far off as predicting no change. Against internal photoemission, the conduction edges of insulators other than silica lay 0.5 eV too low on silicon, on average, and 0.5 eV too high on germanium. Barriers for holes were 0.7 eV too high on average, and Al₂O₃'s and HfO₂'s on silicon 0.9 to 2.3 eV too high. Nine of the alloy channels weren't compared, SiGe among them. The channel's gap, which the barrier for electrons subtracts, is unchecked, as are the density, the permittivity and the bonds.", "properties": {}}, "known_limit": "Where our DFT code holds a lanthanide's 4f shell in the core, it uses pslibrary's PAW files with an added f projector. That projector was set by agreement with VASP, so a repeat in VASP isn't wholly independent.", "caveats": ["The potential feels no long-range field, and it sets where the ions near the interface end up, and so the interface's dipole. Melting eight pairs again in r²SCAN moved their mean barriers by up to 0.7 eV, and the standard errors leave that out.", "A stack has a gap if r²SCAN gives it over 0.3 eV at its one k-point. The others are averaged in, and the mean is unsound if they are the majority.", "The learned potential treated Tb as Y. DFT has Tb with its 4f shell in the core, so the edges leave out any 4f levels.", "By our own rule, a cell is partly crystallised if its cations' strongest Bragg peak is over half a perfect crystal's. Glassy ones have 0.15 to 0.4 of it, and some lie between.", "The hybrid's gaps of these glasses can miss those of real films by about 2 eV either way. Silica's is 9.9 eV against a measured 8.9 (Afanas'ev and Stesmans, 2000)."], "percent_of_stacks_with_a_gap": 80.0, "channel_gap_ev": 0.915, "values": {"electron_barrier_ev": 1.836, "hole_barrier_ev": 1.381, "insulator_gap_ev": 4.132, "density_g_cm3": 7.722, "optical_permittivity": 4.111}, "standard_errors_of_sampling": {"electron_barrier_ev": 0.122, "hole_barrier_ev": 0.141, "insulator_gap_ev": 0.079, "density_g_cm3": 0.046, "optical_permittivity": 0.034}, "standard_deviation_between_stacks_ev": 0.357, "with_the_glass_edges_from": {"r2scan": {"electron_barrier_ev": 1.254, "hole_barrier_ev": 0.597}, "hse06": {"electron_barrier_ev": 1.57, "hole_barrier_ev": 1.057}, "dielectric_dependent_pbe0_at_rest": {"electron_barrier_ev": 1.897, "hole_barrier_ev": 1.39}}, "partly_crystallised_but_counted_with_the_rest": {"stacks": "0 of 10", "cells_of_the_glass": "3 of 6"}, "definitions": "The barrier for holes is the channel's valence edge less the insulator's, and that for electrons is the insulator's conduction edge less the channel's. By our own rule, the glass's valence edge passes over one filled level for every 20 anions, which in oxides usually puts it 0.2 to 0.7 eV under the highest, and with nitrogen can put it further. Its conduction edge passes over up to as many empty levels that are spread over fewer than ten atoms.", "run_times": ["r²SCAN and HSE06 on the channel's crystal in our DFT code (8 atoms): 120 s on 16 vCPUs (Intel Xeon).", "melt, quench and vibrations of the glass with PET-MAD, 6 runs (97 atoms): 5,318 to 5,458 s each on 4 vCPUs (AMD EPYC).", "r²SCAN relaxation of the glass in our DFT code, 6 runs (97 atoms): 115 to 506 s each on 16 vCPUs (AMD EPYC, Intel Xeon).", "levels of the glass in our DFT code, once with HSE06 and twice with dielectric-dependent PBE0, 6 runs (97 atoms): 297 to 489 s each on 16 vCPUs (AMD EPYC, Intel Xeon).", "melt and quench of the insulator on the channel with PET-MAD, 10 runs (215 atoms): 557 to 1,071 s each on 16 vCPUs (AMD EPYC, Intel Xeon).", "r²SCAN relaxation of the stack in our DFT code, 10 runs (215 atoms): 243 to 434 s each on 16 vCPUs (AMD EPYC, Intel Xeon)."]}